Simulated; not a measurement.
{"formula": "CoGaSn", "space_group": "C2/m", "property": "plasma frequency and Fermi velocity", "method": {"name": "r²SCAN", "program": "The DFT code and BoltzTraP2 26.3.1", "known_error": "In our tests on 28 metals, its plasma frequencies missed the measured ones by 13% in the median and were mostly too high, most of all in the magnets Fe and FeSn, at 1.7 and 2.6 times the measured."}, "notes": ["BoltzTraP2 interpolated the bands from 854 irreducible k-points. The sums over the Fermi surface are at 300 K, without spin–orbit coupling. The plasma frequency is Drude's, unscreened. All electrons are taken to have one mean free path λ, which isn't calculated. Correlations that make electrons heavier are left out.", "These are the figures of the magnetic order that is given, and can change much with that order.", "The remaining notes are on the crystal's structure and ground state.", "r²SCAN puts the magnetic metals Cr, Fe and Co too low in energy beside many of their compounds, so one that has been made can seem unstable, most of all where that element is among its competing phases. r²SCAN puts grey tin, the reference for Sn, about 0.1 eV per atom too far below white tin, the metal (against the real difference in Mehl et al., arXiv:2010.07168). So a metal's formation energy can be about 0.1 eV too high for each Sn atom, as our fit to measured intermetallics also finds, with a wide scatter. That changes its energy above the hull only where elemental Sn is a competing phase.", "r²SCAN can give a metal moments that are too large, or that the real one lacks, and can choose the wrong order."], "structure": {"cell": {"a": 9.15, "b": 3.324, "c": 7.317, "beta": 118.85}, "sites": [["Co", "4i", 0.1512, 0, 0.1923], ["Ga", "4i", 0.1607, 0, 0.551], ["Sn", "4i", 0.4131, 0, 0.1387]], "relaxed_in": "r²SCAN", "starting_structure": "a calculated one from the Alexandria database"}, "values": {"plasma_frequency_eV": 3.16, "rms_fermi_velocity_1e5_m_per_s": 4.3, "resistivity_times_mean_free_path_1e-16_ohm_m2": 22.3, "lowest_plasma_frequency_eV": 2.2, "highest_plasma_frequency_eV": 3.98, "resistivity_times_mean_free_path_along_best_axis_1e-16_ohm_m2": 14.8, "resistivity_times_mean_free_path_along_worst_axis_1e-16_ohm_m2": 45.0}, "ground_state": {"method": "r²SCAN", "program": "dft", "energy_above_hull_meV_per_atom": 159, "magnetic_order": "antiferromagnetic"}, "notes_on_the_results": {"notes": ["The plasma frequency is 3.98 eV at 9° from [10−1], 3.05 along b and 2.20 at 5° from [101], with a root mean square of 3.16. On their own k-mesh, these sums have 0.34 states per eV and atom at the Fermi level.", "The resistivity times λ is 14.8 × 10⁻¹⁶ Ω m² at 11° from [10−1], 22.2 along b and 45.0 at 3° from [101], with a harmonic mean of 22.3."]}, "run_times": {"this_property": ["r²SCAN single point with band energies, 6 runs (12 atoms, 576 k-points, spin-polarised): from 37 s to 58 s (both of those: bands at 320 k-points) on 16 vCPUs (AMD EPYC), summing to 4.8 min.", "BoltzTraP2, band interpolation and Boltzmann transport, 3 runs (12 atoms): from 6 s (10 bands, 112 irreducible k-points) to 8 s (12 bands, 854 irreducible k-points) on 4 vCPUs (Intel Xeon), summing to 22 s.", "Together these used 78 vCPU-minutes."]}}